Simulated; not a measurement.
{"formula": "Sr3Ag7In2", "space_group": "R-3m", "property": "relaxed structure and formation energy", "method": {"name": "r²SCAN", "program": "dft", "known_error": "On alloys and other crystals with few anions or none in our tests, it missed measured formation enthalpies by 0.05 eV per atom and volumes by 1.5% on average. Its competing phases and elements may have used any of our builds. Put on one zero, their energies agreed within 0.13 meV per atom in nine of ten, but about one magnetic run in fifty ended in another state."}, "notes": ["A learned potential took the relaxation's first steps, and DFT finished it. No distortion of lower symmetry was looked for, except any that an order of spins or orbitals brings, so the crystal may be unstable against one.", "The hull is built from a list of measured and predicted phases of these elements, in the same method. Most of those were relaxed by a learned potential and then loosely by DFT, which in a few left the potential's cell as it was.", "In our tests the cohesive energies of 22 transition metals missed by 0.4 eV per atom on average, and a compound carries its elements' errors in proportion.", "The states at the Fermi level are averaged over about 0.1 eV.", "A label such as Sr1 counts that element's sites, in the structure's order.", "The formation energy is relative to fcc Sr (ferromagnetic in r²SCAN, unlike the real metal; the moments lower that metal by about 8 meV per Sr atom), fcc Ag and tetragonal In.", "Our list of phases has no other structure of this formula, so none was compared."], "structure": {"cell": {"a": 5.911, "c": 28.219}, "sites": [["Sr", "3a", 0, 0, 0], ["Sr", "6c", 0, 0, 0.1422], ["Ag", "3b", 0, 0, 0.5], ["Ag", "18h", 0.167, 0.833, 0.2494], ["In", "6c", 0, 0, 0.3318]], "relaxed_in": "r²SCAN", "before_relaxation": {"source": "a calculated one from the Alexandria database", "space_group": "R-3m", "cell": {"a": 5.951, "c": 28.728}, "sites": [["Sr", "3a", 0, 0, 0], ["Sr", "6c", 0, 0, 0.1422], ["Ag", "3b", 0, 0, 0.5], ["Ag", "18h", 0.1666, 0.8334, 0.2488], ["In", "6c", 0, 0, 0.3317]]}}, "values": {"formation_energy_eV_per_atom": -0.238, "energy_above_hull_meV_per_atom": 82, "cohesive_energy_eV_per_atom": 2.76, "band_gap_eV": 0.0, "states_at_fermi_level_per_eV_per_atom": 0.52, "unenhanced_sommerfeld_coefficient_mJ_per_K2_per_mol_of_atoms": 1.23, "density_g_per_cm3": 7.28, "volume_Å3_per_atom": 23.72, "magnetic_order": "none", "dimensions_of_bonding": 3, "is_polar": false, "nearest_neighbours_Å": {"Ag–Ag": 2.89, "Ag–In": 2.89, "Sr–Ag": 3.38, "Sr–In": 3.41}, "neighbours": {"Sr1": "6 In at 3.41 Å, 12 Ag at 3.79 Å and 2 Sr at 4.01 Å", "Sr2": "12 Ag (6 at 3.38, 3 at 3.47 and 3 at 3.48 Å) and 4 Sr (3 at 3.68 and 1 at 4.01 Å)", "Ag1": "6 Ag at 2.89 Å and 6 Sr at 3.48 Å [icosahedron]", "Ag2": "2 In at 2.89 and 2.95 Å, 5 Ag (1 at 2.89, 2 at 2.95 and 2 at 2.96 Å) and 5 Sr (2 at 3.38, 1 at 3.47 and 2 at 3.79 Å) [icosahedron]", "In": "6 Ag (3 at 2.89 and 3 at 2.95 Å), 3 Sr at 3.41 Å and 3 In at 3.41 Å"}, "lowest_mixture_of_other_formulas": [{"formula": "SrAg5", "space_group": "P6/mmm", "share_of_atoms": 0.5, "formation_energy_eV_per_atom": -0.181, "structure_is_from": "the Materials Project"}, {"formula": "SrAgIn", "space_group": "Imm2", "share_of_atoms": 0.5, "formation_energy_eV_per_atom": -0.459, "structure_is_from": "OQMD"}], "energy_above_that_mixture_meV_per_atom": 82}, "notes_on_the_results": {"notes": ["No lower state came from starting with parallel spins."]}, "run_times": {"relaxation_and_ground_state": ["The learned potential PET-MAD, first guess at the structure, which DFT may not use (12 atoms): 12 s on 4 vCPUs (AMD EPYC).", "r²SCAN single point, 5 runs (12 atoms): from 12 s (32 k-points, spin-polarised) to 21 s (108 k-points, spin-polarised, light settings) on 4 vCPUs, summing to 74 s.", "r²SCAN relaxation, 2 runs (12 atoms, 5 steps): 13 s (196 k-points) and 15 s (338 k-points) on 16 vCPUs (AMD EPYC).", "r²SCAN single point with band energies (12 atoms, 196 k-points, bands at 98 k-points): 13 s on 16 vCPUs (AMD EPYC).", "Together these used 17 vCPU-minutes."]}}